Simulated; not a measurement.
{"formula": "C24H20FeN10O2", "space_group": "P-1", "property": "relaxed structure and formation energy", "method": {"name": "r²SCAN+rVV10", "program": "dft", "known_error": "On molecular and organic crystals with hydrogen in our tests, none with a Hubbard U, it put 14 formation energies 0.1 eV per atom below their measured enthalpies, and made volumes 5% too small, on average. Its competing phases and elements may have used any of our builds. Put on one zero, their energies agreed within 0.13 meV per atom in nine of ten, but about one magnetic run in fifty ended in another state."}, "notes": ["The hull is built from a list of measured and predicted phases of these elements, in the same method. Most of those were relaxed by a learned potential and then loosely by DFT, which in a few left the potential's cell as it was.", "In our tests the cohesive energies of 22 transition metals missed by 0.4 eV per atom on average, and a compound carries its elements' errors in proportion.", "The formation energy leaves out zero-point energy, which matters with so much hydrogen.", "An organic compound can lie far above the hull and still keep, since its bonds change only over high barriers.", "The groups are judged by their atoms' distances, and leave out bonds to metals.", "A label such as C1 counts that element's sites, in the structure's order.", "The formation energy is relative to ferromagnetic bcc Fe, graphite, O₂ molecules, N₂ molecules and H₂ molecules.", "Our list of phases has no other structure of this formula, so none was compared.", "Its gap is called direct or indirect in the zone of the magnetic cell, which is twice as large as the crystal's primitive cell and folds its bands.", "Without a U, the gap in r²SCAN+rVV10 of a compound with moments on an open d shell can be several times too narrow.", "r²SCAN+rVV10 can choose the wrong magnetic order, or give one to a crystal that really has none."], "caution": "Some of these results are doubtful; see the notes after them.", "values": {"formation_energy_eV_per_atom": -0.042, "energy_above_hull_meV_per_atom": 235, "cohesive_energy_eV_per_atom": 5.14, "band_gap_eV": 0.71, "gap_is_direct": true, "least_direct_gap_eV": 0.71, "density_g_per_cm3": 1.52, "volume_Å3_per_atom": 10.25, "magnetic_order": "antiferromagnetic", "kind_of_order_is_decided_in_this_method": false, "net_moment_μB_per_formula_unit": 0.0, "covalent_groups_of_non_metals_per_formula_unit": {"C10H8N2": 2, "C2N3": 2, "H2O": 2}, "dimensions_of_bonding": 1, "is_polar": false, "nearest_neighbours_Å": {"O–H": 0.99, "C–H": 1.08, "C–N": 1.17, "C–C": 1.38, "Fe–O": 2.06}, "neighbours": {"Fe": "2 O at 2.06 Å and 4 N (2 at 2.10 and 2 at 2.18 Å) [FeO₂N₄ octahedron]", "C1 and C12": "3 C at 1.40 to 1.48 Å", "C2, C5, C6 and C7": "1 H at 1.08 to 1.09 Å, 1 N at 1.34 Å and 1 C at 1.38 Å (N–C–C 123 to 124°)", "C3, C4, C9 and C10": "1 H at 1.08 Å and 2 C at 1.38 to 1.40 Å (C–C–C 119 to 120°)", "C8 and C11": "2 N at 1.17 to 1.29 Å (171 to 173° apart)", "O": "2 H at 0.99 and 1.01 Å (109° apart) and 1 Fe at 2.06 Å", "N1": "2 C at 1.34 Å (117° apart) and 1 Fe at 2.18 Å", "N2 and N5": "2 C at 1.28 to 1.34 Å (118 to 126° apart)", "N3": "1 C at 1.17 Å and 1 Fe at 2.10 Å (C–N–Fe 151°)", "N4": "1 C at 1.17 Å", "H1 and H2": "1 O at 0.99 to 1.01 Å, facing 1 N at 1.66 to 1.73 Å (O–H···N 176°)", "H3, H4, H5, H6, H7, H8, H9 and H10": "1 C at 1.08 to 1.09 Å"}, "lowest_mixture_of_other_formulas": [{"formula": "C", "share_of_atoms": 0.371}, {"formula": "NH3", "space_group": "P2_13", "share_of_atoms": 0.304, "formation_energy_eV_per_atom": -0.365, "structure_is_from": "the Materials Project"}, {"formula": "C3H6N6", "space_group": "P2_1/c", "share_of_atoms": 0.219, "formation_energy_eV_per_atom": -0.23}, {"formula": "NH4CH2O2N", "space_group": "Ibam", "share_of_atoms": 0.064, "formation_energy_eV_per_atom": -0.731, "structure_is_from": "the Materials Project"}, {"formula": "Fe3O4", "space_group": "Fd-3m", "share_of_atoms": 0.041, "formation_energy_eV_per_atom": -1.677, "structure_is_from": "the Materials Project"}], "energy_above_that_mixture_meV_per_atom": 235}, "structure": {"cell": {"a": 7.884, "b": 8.523, "c": 9.549, "alpha": 101.79, "beta": 106.03, "gamma": 100.29}, "sites": [["Fe", "1a", 0, 0, 0], ["C", "2i", 0.0095, 0.5705, 0.5631], ["C", "2i", 0.06, 0.1744, 0.3365], ["C", "2i", 0.0725, 0.2995, 0.4594], ["C", "2i", 0.1102, 0.5824, 0.7127], ["C", "2i", 0.1159, 0.7128, 0.8283], ["C", "2i", 0.2726, 0.5505, 0.2018], ["C", "2i", 0.3274, 0.7727, 0.403], ["C", "2i", 0.3727, 0.1412, 0.792], ["C", "2i", 0.3716, 0.4683, 0.2923], ["C", "2i", 0.4278, 0.6995, 0.5017], ["C", "2i", 0.417, 0.0114, 0.1543], ["C", "2i", 0.4501, 0.5419, 0.4478], ["O", "2i", 0.0218, 0.1966, 0.9057], ["N", "2i", 0.0286, 0.8319, 0.807], ["N", "2i", 0.2488, 0.6998, 0.2551], ["N", "2i", 0.2846, 0.051, 0.0989], ["N", "2i", 0.3058, 0.2536, 0.7993], ["N", "2i", 0.4311, 0.0093, 0.7687], ["H", "2i", 0.0846, 0.7695, 0.1559], ["H", "2i", 0.1255, 0.223, 0.8682], ["H", "2i", 0.1269, 0.0755, 0.352], ["H", "2i", 0.1501, 0.2954, 0.571], ["H", "2i", 0.1828, 0.4907, 0.7415], ["H", "2i", 0.1917, 0.7219, 0.9445], ["H", "2i", 0.2072, 0.4922, 0.0816], ["H", "2i", 0.3073, 0.894, 0.445], ["H", "2i", 0.3812, 0.3469, 0.239], ["H", "2i", 0.4841, 0.7646, 0.62]], "relaxed_in": "r²SCAN+rVV10", "before_relaxation": {"source": "a measured one from the Crystallography Open Database", "space_group": "P-1", "cell": {"a": 8.136, "b": 8.693, "c": 9.73, "alpha": 102.53, "beta": 107.8, "gamma": 97.42}, "sites": [["Fe", "1a", 0, 0, 0], ["C", "2i", 0.0072, 0.5693, 0.5636], ["C", "2i", 0.0688, 0.1821, 0.3375], ["C", "2i", 0.0798, 0.3051, 0.459], ["C", "2i", 0.1079, 0.5801, 0.7114], ["C", "2i", 0.1128, 0.7088, 0.8258], ["C", "2i", 0.2756, 0.5477, 0.2006], ["C", "2i", 0.3095, 0.759, 0.3963], ["C", "2i", 0.3722, 0.1411, 0.7893], ["C", "2i", 0.3777, 0.4694, 0.2935], ["C", "2i", 0.4115, 0.6892, 0.4973], ["C", "2i", 0.4142, 0.0053, 0.1637], ["C", "2i", 0.4474, 0.5402, 0.4468], ["O", "2i", 0.0285, 0.1917, 0.9071], ["N", "2i", 0.0237, 0.826, 0.8048], ["N", "2i", 0.2399, 0.6902, 0.2497], ["N", "2i", 0.2802, 0.0354, 0.1063], ["N", "2i", 0.307, 0.251, 0.8046], ["N", "2i", 0.4302, 0.0095, 0.7577], ["H", "2i", 0.061, 0.777, 0.142], ["H", "2i", 0.116, 0.219, 0.881], ["H", "2i", 0.1302, 0.0987, 0.356], ["H", "2i", 0.1464, 0.3043, 0.5578], ["H", "2i", 0.1725, 0.4996, 0.7332], ["H", "2i", 0.1835, 0.7144, 0.9253], ["H", "2i", 0.2284, 0.4966, 0.0959], ["H", "2i", 0.2881, 0.862, 0.434], ["H", "2i", 0.3997, 0.3679, 0.2523], ["H", "2i", 0.4569, 0.7435, 0.6013]]}}, "measured": ["Measured at 123 K: a = 8.136 Å, b = 8.693 Å, c = 9.730 Å, α = 102.53°, β = 107.80° and γ = 97.42° (Jensen et al., Journal of the Chemical Society, Dalton Transactions, 2002; COD 7011856). The relaxed volume is 6.5% smaller. In the measured cell, the relaxed fractional coordinates put every atom but H within 0.18 Å of its measured place, and every H within 0.29 Å. A measured place of H is often rough, above all where it was found with X-rays, which hardly see H and put it too near the atom that it is bonded to."], "notes_on_the_results": {"notes": ["DFT reaches this structure both by itself and after a learned potential has taken the relaxation's first steps. No distortion of lower symmetry was looked for, except any that an order of spins or orbitals brings, so the crystal may be unstable against one.", "Its volume ends 7% smaller than in the measured structure from which it began. The calculation leaves out thermal and zero-point expansion.", "The strongest bonds, judged by their lengths, form chains and separate C₁₀H₈N₂ groups, and the shortest contact between those is N–H at 1.66 Å. Between atoms other than H it is O–N at 2.67 Å.", "With one of its ions in another spin state, the crystal lies about as low, and the real one may be in that state."]}, "run_times": {"relaxation_and_ground_state": ["The learned potential PET-OMat, first guess at the structure, which DFT may not use (57 atoms): 40 s on 4 vCPUs (AMD EPYC).", "r²SCAN+rVV10 single point, 19 runs: from 14 s (57 atoms, 36 k-points, light settings) to 63 s (57 atoms, 96 k-points, spin-polarised) on 16 vCPUs (AMD EPYC), summing to 9.2 min.", "r²SCAN+rVV10 relaxation, 9 runs: from 19 s (57 atoms, 36 k-points, 2 steps) to 3.4 min (114 atoms, 48 k-points, spin-polarised, 3 steps) on 16 vCPUs (AMD EPYC), summing to 12 min.", "r²SCAN+rVV10 single point with band energies, 2 runs (114 atoms, 48 k-points, spin-polarised): 1.9 min (bands at 24 k-points) and 4.2 min (bands at 107 k-points) on 16 vCPUs (AMD EPYC).", "r²SCAN+rVV10 single point, 2 runs (57 atoms, 96 k-points): 29 s and 77 s (spin-polarised) on 16 vCPUs (AMD EPYC).", "r²SCAN+rVV10 relaxation, 4 runs (57 atoms): from 34 s (40 k-points, spin-polarised, 2 steps) to 2.8 min (36 k-points, spin-polarised, 18 steps) on 16 vCPUs (AMD EPYC), summing to 5.0 min.", "Together these used 9.1 vCPU-hours."]}}